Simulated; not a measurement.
{"fragment": "CH3C(CH3)NCCH3", "formula": "C5H9N", "face": "θ-CuAl₂(001)", "about": "Part of a network of reactions for the thermal atomic layer deposition of CuAl2 on itself. The slab was cut from the crystal at rev-vdW-DF2's lattice (a = 6.044, c = 4.870 Å), and is 7.1 Å thick, with its lowest 55% of atoms held and Al outermost. In rev-vdW-DF2 it had the lowest surface energy of 29 endings of 9 low-index faces that aren't polar, each in its smallest cell, at chemical potentials midway between those of the film's equilibria with its two neighbouring solids. In rev-vdW-DF2's tests of this slab with Cl, CO and an adatom, a finer k-mesh than the energies' moved an energy of adsorption by up to 0.07 eV (5.8%), a wider cell (where the site was the same) by 0.02 eV (1.8%), and more held layers by 0.10 eV (8.0%), where the percentages are of those energies' mean size. The film is taken to be this form of the crystal, though it may grow in another, or be amorphous.", "method": "Plane-wave PAW DFT. rev-vdW-DF2 made the structures and vibrations, from starts that learned potentials proposed, and r²SCAN+rVV10, optB88-vdW and RPBE are single points on those structures. optB88-vdW is close kin to rev-vdW-DF2, so their agreement shows little, and RPBE has no dispersion, so it binds large fragments too weakly. A star marks what is adsorbed. Each fragment is alone in its cell on a clean face, where a film that grows is crowded and rough. Energies are electronic, with no zero-point energy unless they say so. The slab is Al64Cu24, with its lowest 48 atoms held, in a cell of 1.46 nm² by 25 Å, with a dipole correction. Its k-mesh is 3×3 for structures and 3×3 for energies, which are extrapolated from a Gaussian smearing of 0.2 eV. Each energy had a search for lower electronic states. rev-vdW-DF2's also tested for a magnet, and the other methods have spin only where it found one. Free molecules and solids were relaxed in rev-vdW-DF2 too, in cells and meshes of their own, and each method has one cutoff for them and the slab. Atoms count as bonded within 1.22 times the sum of their covalent radii plus 0.1 Å, and hollows of different stacking aren't told apart. Wavenumbers are with the slab held still, so by the reduced mass the stretch of a bond to one of its atoms is too low, by up to about half where that atom is much the lighter.", "search": "The learned potential PET-MAD relaxed 112 starts, which were made by docking it at random sites. It then tried 96 changes to the lowest. Another learned potential relaxed 144 more starts. DFT relaxed 4 of the proposed structures.", "known_errors": ["Against 9 binding energies of H, O and small molecules on Ru, Rh and Ir, derived from measurements, the mean absolute error was 0.33 eV (29% of the mean size) in rev-vdW-DF2, 0.49 (43%) in r²SCAN+rVV10, 0.33 (29%) in optB88-vdW and 0.29 (25%) in RPBE. In rev-vdW-DF2, all of them were too strong. RPBE's error is mostly that of NH₃ and two alkanes, which it binds too weakly or not at all. In rev-vdW-DF2, 7 differences between them of over 0.2 eV (0.61 on average) were 25% off, and 100% had the right sign. So rev-vdW-DF2 missed our pass mark (0.2 eV and 25%, with differences under 50% off and 85% right in sign). Trends between faces are barely tested. No measured case had a halogen, a precursor or a large ligand, or was on Mo or a compound.", "A random 75 early fragments were searched again, about three times as hard and from another seed. In rev-vdW-DF2 that found a state over 0.1 eV lower (3% of a mean formation energy) in 6 of them, by at most 0.8 eV. The larger ones among them had had about 50 to 65 starts on PET-MAD, where later ones have 112."], "first_starts_that_became_something_else_on_PET-MAD": {"cyclo[C(CH3)2C(CH3)N]*": 2}, "formation_energy_eV": {"reaction": "5 CH4(g) + NH3(g) → CH3C(CH3)NCCH3* + 7 H2(g)", "rev-vdW-DF2": 3.74, "r²SCAN+rVV10": 4.25, "optB88-vdW": 3.58, "RPBE": 5.44, "range": "1.86 eV, 44% of their mean size (0.67 eV without RPBE)", "signs": "agree"}, "in_rev-vdW-DF2": {"bonded": "C to 2 Al; N to 1 Al", "bonds_to_the_slab_Å": {"C5–Al(s)": [2.04, 2.08], "N6–Al(s)": [2.01]}, "own_bonds_Å": {"C1–C5": 1.53, "C5–N6": 1.45, "N6–C7": 1.31, "C7–C8": 1.5, "C7–C12": 1.5}, "bader_charge_e": -1.54, "bader_charges_e": {"C1": 0.02, "C5": -0.86, "N6": -1.37, "C7": 0.58, "C8": 0.01, "C12": 0.01}, "work_function_eV": {"clean": 4.06, "with_it": 3.42}, "largest_move_of_a_slab_atom_Å": 0.29, "poses_and_their_eV_above_it_on_the_structures_mesh": [["C to 2 Al; N to 1 Al", 0.0], ["C to 2 Al; N to 1 Al; C to 1 Al", 0.26], ["C to 2 Al; N to 1 Al", 0.26]], "structure_Å": "C1 0.00 0.00 2.59; H2 -0.24 -0.81 3.30; H3 0.38 0.86 3.17; H4 -0.96 0.33 2.16; C5 0.91 -0.52 1.47; N6 1.95 -1.45 1.87; C7 2.62 -1.39 2.99; C8 3.54 -2.51 3.39; H9 3.43 -3.39 2.74; H10 4.59 -2.18 3.37; H11 3.32 -2.80 4.43; C12 2.63 -0.19 3.88; H13 3.56 -0.18 4.47; H14 1.79 -0.16 4.59; H15 2.58 0.73 3.28; Al(s) -0.25 -1.37 -0.02; Al(s) 1.75 0.72 0.08; Al(s) 2.63 -2.44 0.24"}, "run_times": ["a search for a fragment's poses with the learned potential PET-MAD (103 atoms): 1,401 s on 16 vCPUs (Intel Xeon).", "relaxations with a learned potential, and not DFT (103 atoms): 10 s on one shared H100.", "rev-vdW-DF2 relaxation of a slab, 5 runs (88 to 103 atoms): 45 to 702 s each on 16 vCPUs (AMD EPYC, Intel Xeon).", "rev-vdW-DF2 single point on a slab, with a search for lower electronic states, 3 runs (88 to 103 atoms): 29 to 243 s each on 16 vCPUs (AMD EPYC).", "r²SCAN+rVV10 single point on a slab, with a search for lower electronic states, 2 runs (88 to 103 atoms): 112 to 221 s each on 16 vCPUs (AMD EPYC, Intel Xeon).", "optB88-vdW single point on a slab, with a search for lower electronic states, 2 runs (88 to 103 atoms): 32 to 103 s each on 16 vCPUs (AMD EPYC, Intel Xeon).", "RPBE single point on a slab, with a search for lower electronic states, 2 runs (88 to 103 atoms): 34 to 103 s each on 16 vCPUs (AMD EPYC, Intel Xeon).", "rev-vdW-DF2 force constants of an adsorbate by finite differences in the DFT code, 3 runs (103 atoms): 680 to 1,031 s each on 16 vCPUs (AMD EPYC)."]}